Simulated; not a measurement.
{"formula": "BaLa2PdO5", "space_group": "P4/mbm", "property": "spin–orbit splittings at the band edges", "method": {"name": "r²SCAN with spin–orbit coupling", "program": "dft", "known_error": "In our tests on 11 semiconductors with no atom heavier than tellurium, r²SCAN's split-off energies were typically 5% under the measured ones (in Carrier and Wei, arXiv:cond-mat/0403409), while its gaps are usually too narrow, and its spin splittings have had only one test against measurement (Sakano et al., arXiv:1205.3005)."}, "notes": ["The bands, and so the gap, were made self-consistent with spin–orbit coupling, with no atom moved.", "The crystal has an inversion, which with time reversal keeps every level twofold, so no band's spins are split.", "Coordinates of k are in the reciprocal axes of the conventional cell.", "The remaining notes are on the crystal's structure and ground state.", "In our tests on compounds of Rh, Ir, Pd, Pt or Au with oxygen or a halogen, the gap in r²SCAN was typically 30 to 50% narrower than HSE06's, which may itself be too wide."], "values": {"r²SCAN_gap_without_the_coupling_eV": 2.8, "r²SCAN_gap_with_the_coupling_eV": 2.77, "valence_top_at": "Z", "conduction_bottom_at": "near k = (0.5, 0, 0.28)", "valence_spin_splitting_meV": 0, "valence_spin_splitting_coefficient_α_eV_Å": 0, "conduction_spin_splitting_meV": 0, "conduction_spin_splitting_coefficient_α_eV_Å": 0}, "structure": {"cell": {"a": 6.887, "c": 5.939}, "sites": [["Ba", "2a", 0, 0, 0], ["La", "4h", 0.1747, 0.6747, 0.5], ["Pd", "2d", 0, 0.5, 0], ["O", "2b", 0, 0, 0.5], ["O", "8k", 0.3582, 0.8582, 0.2448]], "relaxed_in": "r²SCAN", "starting_structure": "a calculated one from the Open Quantum Materials Database"}, "ground_state": {"method": "r²SCAN", "program": "dft", "energy_above_hull_meV_per_atom": 0, "magnetic_order": "none"}, "notes_on_the_results": {"notes": ["Without the coupling, neither edge is a threefold level that lies clear of the other bands, so no split-off energy is given."]}, "run_times": {"this_property": ["r²SCAN+SOC single point with band energies (18 atoms, 36 k-points, with a search for the band edges): 7.6 min on 16 vCPUs (AMD EPYC)."]}}